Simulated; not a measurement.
{"series": "Co through openings in monolayer GaS", "what_changes": "the opening", "about": "These values are gathered from the members' own records, and the series may have further members that aren't given here. A pair of members is compared in the methods that have both. The methods disagree on it if two put it in opposite orders, each by more than any stated margin, and it's otherwise too close to tell if one is within that margin. Signs are counted likewise. A percentage is null where the mean size is within the margin. Agreement between methods doesn't show that they're right.", "quantities": [{"quantity": "the barrier for one neutral atom to pass through, from where it lands on the upper face (0 where it falls into the opening; a low one can hide a deep trap, as it leaves out the energy to get away), in eV", "methods_and_checks": ["Plane-wave PAW DFT in our DFT code, on a neutral, free-standing sheet. r²SCAN+rVV10 (in TaS₂ and NbS₂, rev-vdW-DF2) relaxed the minima and paths, which the learned potential PET-MAD-S 1.6 proposed, and the other functionals are single points at its structures. The barriers are unchecked, as we found no measured one for a metal's passage through a known opening. Against related measurements, mostly on supported sheets or bulk crystals, r²SCAN+rVV10 missed two of our marks. Taking a top under the free atom's energy plus 0.3 eV as passable, it gave 4 of 5 reported outcomes (3 of them inferred with DFT's help), but not the only one that was blocked, Au at bilayer silica. For K on graphene it gave a binding 46% (0.46 eV) stronger, and a height just over 7% lower, than those on graphite, against marks of 25% and 7%. It met our marks on 6 bond lengths in graphene's holes (1.2% off on average; 4 are EXAFS fits of N-doped carbon powders) and on adatoms' sites and magnetism (5 of 6 right, but not Co's site). The search can miss a lower path or minimum. A second one, with other random starts and twice the effort, moved 5 of 58 random cases' barriers by over 0.1 eV: one down by 0.4 eV (53%), and four up by 8 to 14%. Another learned potential led DFT to a barrier over 0.1 eV lower in 2 of 27 (by 4 to 5%), and to such a deeper minimum in 1 of 28 (by 7% of its binding). Cells about twice as large moved 10 barriers by 0.05 eV on average (1.5% of their mean, but 45% of the smallest), and their binding energies by up to 7%, though the cases that depend most on the k-mesh weren't among them. In 4 cases VASP, on the same structures, differed by up to 0.02 eV in the barrier (at most 8%) and up to 0.13 eV in the binding energy (29% of that one)."], "members": [{"member": "no defect", "note": "From above the atom can stop at a height of 2.9 Å, but a way that never rises more than 0.1 eV above that leads on to a minimum that is 0.26 eV lower, in r²SCAN+rVV10 on the coarser k-mesh. So that minimum is taken as the landing. A trap lies on the path, out of which the atom has to climb about 1.9 eV in r²SCAN+rVV10, more than the barrier from above.", "r²SCAN+rVV10": 0.58, "HSE06+rVV10": 0.57, "rev-vdW-DF2": 0.6, "RPBE": 0.67}, {"member": "one S vacancy in the upper face", "note": "A trap lies on the path, out of which the atom has to climb about 3.1 eV in r²SCAN+rVV10, more than the barrier from above. On the way from below the atom meets a trap, out of which it has to climb about 2.3 eV in r²SCAN+rVV10, more than the barrier from that side.", "r²SCAN+rVV10": 1.44, "HSE06+rVV10": 1.45, "rev-vdW-DF2": 1.2, "RPBE": 1.28}], "agreement": {"margin": 0.1, "all methods": {"on_each_member's_sign": {"agree": 2, "disagree": 0}, "on_each_pair's_order": {"agree": 1, "disagree": 0}}, "HSE06+rVV10 against r²SCAN+rVV10": {"on_each_member's_sign": {"agree": 2, "disagree": 0}, "on_each_pair's_order": {"agree": 1, "disagree": 0}, "mean_difference": 0.0, "mean_absolute_difference_as_percent_of_the_mean_size": 1.0, "mean_absolute_difference_in_changes_between_members_as_percent_of_their_mean_size": 2.3}, "rev-vdW-DF2 against r²SCAN+rVV10": {"on_each_member's_sign": {"agree": 2, "disagree": 0}, "on_each_pair's_order": {"agree": 1, "disagree": 0}, "mean_difference": -0.11, "mean_absolute_difference_as_percent_of_the_mean_size": 12.9, "mean_absolute_difference_in_changes_between_members_as_percent_of_their_mean_size": 30.2}, "RPBE against r²SCAN+rVV10": {"on_each_member's_sign": {"agree": 2, "disagree": 0}, "on_each_pair's_order": {"agree": 1, "disagree": 0}, "mean_difference": -0.035, "mean_absolute_difference_as_percent_of_the_mean_size": 12.4, "mean_absolute_difference_in_changes_between_members_as_percent_of_their_mean_size": 29.1}}}, {"quantity": "the atom's binding energy in the deepest minimum that was found at the opening with the sheet's atoms in their places, from the free atom (positive where it binds), in eV", "methods_and_checks": ["Plane-wave PAW DFT in our DFT code, on a neutral, free-standing sheet. r²SCAN+rVV10 (in TaS₂ and NbS₂, rev-vdW-DF2) relaxed the minima and paths, which the learned potential PET-MAD-S 1.6 proposed, and the other functionals are single points at its structures. The barriers are unchecked, as we found no measured one for a metal's passage through a known opening. Against related measurements, mostly on supported sheets or bulk crystals, r²SCAN+rVV10 missed two of our marks. Taking a top under the free atom's energy plus 0.3 eV as passable, it gave 4 of 5 reported outcomes (3 of them inferred with DFT's help), but not the only one that was blocked, Au at bilayer silica. For K on graphene it gave a binding 46% (0.46 eV) stronger, and a height just over 7% lower, than those on graphite, against marks of 25% and 7%. It met our marks on 6 bond lengths in graphene's holes (1.2% off on average; 4 are EXAFS fits of N-doped carbon powders) and on adatoms' sites and magnetism (5 of 6 right, but not Co's site). The search can miss a lower path or minimum. A second one, with other random starts and twice the effort, moved 5 of 58 random cases' barriers by over 0.1 eV: one down by 0.4 eV (53%), and four up by 8 to 14%. Another learned potential led DFT to a barrier over 0.1 eV lower in 2 of 27 (by 4 to 5%), and to such a deeper minimum in 1 of 28 (by 7% of its binding). Cells about twice as large moved 10 barriers by 0.05 eV on average (1.5% of their mean, but 45% of the smallest), and their binding energies by up to 7%, though the cases that depend most on the k-mesh weren't among them. In 4 cases VASP, on the same structures, differed by up to 0.02 eV in the barrier (at most 8%) and up to 0.13 eV in the binding energy (29% of that one)."], "members": [{"member": "no defect", "r²SCAN+rVV10": 3.43, "HSE06+rVV10": 2.5, "rev-vdW-DF2": 3.74, "RPBE": 2.93}, {"member": "one S vacancy in the upper face", "r²SCAN+rVV10": 4.94, "HSE06+rVV10": 3.84, "rev-vdW-DF2": 5.15, "RPBE": 4.3}], "agreement": {"margin": 0.1, "all methods": {"on_each_member's_sign": {"agree": 2, "disagree": 0}, "on_each_pair's_order": {"agree": 1, "disagree": 0}}, "HSE06+rVV10 against r²SCAN+rVV10": {"on_each_member's_sign": {"agree": 2, "disagree": 0}, "on_each_pair's_order": {"agree": 1, "disagree": 0}, "mean_difference": -1.02, "mean_absolute_difference_as_percent_of_the_mean_size": 24.3, "mean_absolute_difference_in_changes_between_members_as_percent_of_their_mean_size": 11.3}, "rev-vdW-DF2 against r²SCAN+rVV10": {"on_each_member's_sign": {"agree": 2, "disagree": 0}, "on_each_pair's_order": {"agree": 1, "disagree": 0}, "mean_difference": 0.26, "mean_absolute_difference_as_percent_of_the_mean_size": 6.2, "mean_absolute_difference_in_changes_between_members_as_percent_of_their_mean_size": 6.6}, "RPBE against r²SCAN+rVV10": {"on_each_member's_sign": {"agree": 2, "disagree": 0}, "on_each_pair's_order": {"agree": 1, "disagree": 0}, "mean_difference": -0.57, "mean_absolute_difference_as_percent_of_the_mean_size": 13.6, "mean_absolute_difference_in_changes_between_members_as_percent_of_their_mean_size": 9.3}}}]}